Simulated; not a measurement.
{"material": "amorphous Al₀.₆Ga₀.₄O₁.₅ on monolayer MoS₂", "family": "amorphous insulators on monolayer channels", "design": {"channel": "MoS2", "host": "Al", "guest": "Ga", "share": 0.4, "nitrogen": 0}, "what": "one cell of amorphous Al₀.₆Ga₀.₄O₁.₅", "formula": "Al30Ga20O75", "method": "Quenched from the melt with the learned potential PET-MAD, which also gave the vibrations, and relaxed with its cell in r²SCAN (our DFT code). The gap with vibrations is from one snapshot, so its difference from the gap at rest is noisy. A gap is at Γ. It passes over one filled level for every 20 anions, and up to as many empty ones that are spread over fewer than ten atoms. The optical permittivity is from r²SCAN in VASP.", "check_against_measurements": {"summary": "This method failed its check, against 20 barriers for holes by photoemission on MoS₂ and WS₂ of one or more layers. A change of insulator was 1.31 eV off (root mean square), where 0.5 was allowed and predicting no change gives 1.28. The values were 1.0 eV off, and the worst, one each of TiO₂ and ZnO, 2.5 eV. Three changes of channel on silica were 0.95 eV off, against 0.57. Six conduction edges by internal photoemission were from 0.4 eV too low to 1.4 eV too high. These figures are from before hydrogen was tethered to the anions in the melt. The channel's gap, which the barrier for electrons subtracts, is unchecked, as are the density, the permittivity and the bonds.", "properties": {}}, "caveats": ["By our own rule, a cell is partly crystallised if its cations' strongest Bragg peak is over half a perfect crystal's. Glassy ones have 0.15 to 0.4 of it, and some lie between.", "The hybrid's gaps of these glasses can miss those of real films by about 2 eV either way. Silica's is 9.9 eV against a measured 8.9 (Afanas'ev and Stesmans, 2000)."], "quench_ps": 14.1, "partly_crystallised": false, "density_g_cm3": 3.645, "optical_permittivity_zz": 2.823, "gap_ev": {"r2scan": 3.253, "hse06": 4.39, "dielectric_dependent_pbe0": 6.196, "dielectric_dependent_pbe0_with_vibrations": 6.051}, "cations": {"Al": {"anions_around": 4.3, "median_bond_angstrom": 1.784}, "Ga": {"anions_around": 4.4, "median_bond_angstrom": 1.897}}, "largest_force_left_ev_angstrom": 0.025, "structure_from_learned_potential": {"lattice_angstrom": [[11.607, 0.0, 0.0], [0.0, 11.607, 0.0], [0.0, 0.0, 11.607]], "sites_fractional": [["O", 0.8971, 0.804, 0.8414], ["O", 0.0148, 0.2646, 0.4619], ["Ga", 0.3577, 0.1774, 0.7563], ["O", 0.9068, 0.8697, 0.5945], ["Al", 0.5948, 0.0486, 0.7642], ["O", 0.9129, 0.3773, 0.1127], ["O", 0.9398, 0.0879, 0.2725], ["Al", 0.4529, 0.0627, 0.5833], ["Al", 0.0529, 0.9255, 0.5757], ["O", 0.2412, 0.3999, 0.0298], ["O", 0.6935, 0.0308, 0.2735], ["O", 0.3558, 0.8039, 0.3329], ["Ga", 0.6872, 0.7296, 0.4876], ["Al", 0.2057, 0.8012, 0.3717], ["O", 0.5228, 0.3486, 0.865], ["Al", 0.0154, 0.9472, 0.2326], ["O", 0.5913, 0.604, 0.0122], ["Ga", 0.8793, 0.7409, 0.7019], ["O", 0.3084, 0.2935, 0.8483], ["Al", 0.2395, 0.9711, 0.776], ["O", 0.041, 0.0497, 0.4933], ["O", 0.1335, 0.5413, 0.843], ["O", 0.7025, 0.4919, 0.2372], ["Al", 0.6006, 0.9782, 0.0102], ["O", 0.5213, 0.7076, 0.8003], ["O", 0.1773, 0.4199, 0.4213], ["Al", 0.4737, 0.8498, 0.7681], ["O", 0.546, 0.9435, 0.8727], ["O", 0.8004, 0.6449, 0.4096], ["O", 0.7006, 0.5138, 0.782], ["O", 0.0059, 0.943, 0.083], ["Al", 0.6165, 0.6224, 0.7176], ["Al", 0.8512, 0.717, 0.2823], ["O", 0.3244, 0.8454, 0.7406], ["O", 0.5504, 0.9113, 0.1456], ["O", 0.7158, 0.319, 0.6731], ["Al", 0.297, 0.3301, 0.4077], ["Ga", 0.5938, 0.3941, 0.738], ["O", 0.3774, 0.539, 0.4057], ["O", 0.9289, 0.1798, 0.6851], ["Al", 0.8406, 0.3009, 0.0046], ["O", 0.5593, 0.2505, 0.2651], ["Ga", 0.6838, 0.3381, 0.204], ["Ga", 0.7723, 0.1923, 0.7493], ["O", 0.3983, 0.0917, 0.2422], ["O", 0.084, 0.7341, 0.6975], ["Ga", 0.6243, 0.6136, 0.161], ["O", 0.1493, 0.0307, 0.2749], ["Ga", 0.5522, 0.0756, 0.224], ["O", 0.2639, 0.1689, 0.0904], ["Al", 0.3862, 0.3894, 0.9421], ["O", 0.5533, 0.6495, 0.4584], ["Al", 0.0235, 0.4189, 0.4738], ["Al", 0.9618, 0.486, 0.2028], ["O", 0.3667, 0.5413, 0.9262], ["O", 0.5044, 0.1613, 0.6999], ["O", 0.0992, 0.968, 0.7147], ["O", 0.5638, 0.1156, 0.0623], ["O", 0.719, 0.7347, 0.2064], ["O", 0.6959, 0.3204, 0.0451], ["O", 0.7468, 0.9486, 0.0456], ["Al", 0.2649, 0.0431, 0.1804], ["Al", 0.2111, 0.5427, 0.967], ["O", 0.3119, 0.0647, 0.6501], ["O", 0.4851, 0.6733, 0.22], ["O", 0.3944, 0.7682, 0.9993], ["Al", 0.9803, 0.1768, 0.8288], ["Ga", 0.228, 0.7609, 0.6395], ["O", 0.2586, 0.1899, 0.43], ["O", 0.0934, 0.5218, 0.5759], ["O", 0.2911, 0.9057, 0.1225], ["Ga", 0.1121, 0.6626, 0.2069], ["Ga", 0.118, 0.1546, 0.3775], ["O", 0.6896, 0.8804, 0.4627], ["Al", 0.583, 0.2457, 0.9726], ["Al", 0.9418, 0.23, 0.197], ["Al", 0.2431, 0.8118, 0.0102], ["O", 0.8779, 0.8675, 0.2756], ["O", 0.1869, 0.6749, 0.0577], ["O", 0.801, 0.2556, 0.2785], ["O", 0.4281, 0.3494, 0.49], ["Ga", 0.5511, 0.2658, 0.4319], ["O", 0.6333, 0.4115, 0.4437], ["O", 0.883, 0.1697, 0.0674], ["Al", 0.223, 0.5574, 0.4746], ["Ga", 0.7742, 0.9645, 0.5606], ["O", 0.5318, 0.5115, 0.6446], ["Al", 0.07, 0.5817, 0.7159], ["Ga", 0.7828, 0.4785, 0.4068], ["O", 0.5216, 0.9446, 0.6589], ["O", 0.814, 0.1039, 0.484], ["O", 0.3005, 0.6465, 0.5723], ["Ga", 0.0202, 0.8962, 0.843], ["O", 0.7287, 0.0434, 0.6921], ["O", 0.9162, 0.5826, 0.7222], ["O", 0.947, 0.6383, 0.198], ["O", 0.1041, 0.8194, 0.2597], ["O", 0.1763, 0.6508, 0.3609], ["O", 0.1717, 0.8523, 0.511], ["O", 0.5303, 0.1156, 0.4659], ["O", 0.315, 0.3467, 0.2542], ["Al", 0.5007, 0.4946, 0.4928], ["Al", 0.2282, 0.1985, 0.946], ["Al", 0.4711, 0.6504, 0.9413], ["O", 0.1703, 0.8838, 0.9009], ["Ga", 0.4227, 0.8143, 0.1656], ["O", 0.6583, 0.152, 0.8669], ["O", 0.7196, 0.7083, 0.6457], ["O", 0.935, 0.0368, 0.8695], ["O", 0.0907, 0.2185, 0.9093], ["O", 0.9336, 0.4553, 0.3459], ["O", 0.2944, 0.0777, 0.8702], ["O", 0.8657, 0.2819, 0.8588], ["Al", 0.9473, 0.1586, 0.5395], ["Al", 0.8046, 0.1122, 0.3343], ["O", 0.8699, 0.4336, 0.5412], ["O", 0.1106, 0.4988, 0.1813], ["Al", 0.1861, 0.3679, 0.1731], ["Ga", 0.7323, 0.8929, 0.1979], ["Al", 0.4327, 0.6732, 0.3641], ["Ga", 0.8893, 0.0188, 0.0191], ["Ga", 0.3971, 0.2411, 0.1742], ["Ga", 0.8194, 0.4608, 0.6861], ["O", 0.0854, 0.2657, 0.2298], ["O", 0.4616, 0.3125, 0.0524]]}, "structure_after_r2scan": {"lattice_angstrom": [[11.659, -0.061, -0.137], [-0.061, 11.553, 0.044], [-0.137, 0.044, 11.515]], "sites_fractional": [["O", 0.9008, 0.8041, 0.8446], ["O", 0.0183, 0.2617, 0.4632], ["Ga", 0.356, 0.1781, 0.7559], ["O", 0.9032, 0.8693, 0.5946], ["Al", 0.5925, 0.0489, 0.7621], ["O", 0.9123, 0.3794, 0.1114], ["O", 0.9409, 0.0883, 0.2701], ["Al", 0.4469, 0.0645, 0.5809], ["Al", 0.0514, 0.9191, 0.5777], ["O", 0.2419, 0.4013, 0.0295], ["O", 0.6957, 0.0324, 0.2726], ["O", 0.3571, 0.8029, 0.3343], ["Ga", 0.6904, 0.727, 0.4869], ["Al", 0.2073, 0.8025, 0.371], ["O", 0.5205, 0.3486, 0.8634], ["Al", 0.0158, 0.9467, 0.2304], ["O", 0.5905, 0.6051, 0.0128], ["Ga", 0.8788, 0.7411, 0.7046], ["O", 0.3064, 0.2949, 0.846], ["Al", 0.2377, 0.9716, 0.7766], ["O", 0.0404, 0.0457, 0.4941], ["O", 0.1344, 0.5453, 0.8407], ["O", 0.7037, 0.4915, 0.2386], ["Al", 0.5981, 0.9772, 0.0111], ["O", 0.5212, 0.7075, 0.7993], ["O", 0.1805, 0.417, 0.4261], ["Al", 0.4716, 0.8495, 0.7665], ["O", 0.5438, 0.944, 0.8716], ["O", 0.8046, 0.6437, 0.4131], ["O", 0.7027, 0.5106, 0.7832], ["O", 0.0021, 0.9451, 0.0791], ["Al", 0.6179, 0.6217, 0.7206], ["Al", 0.8539, 0.7157, 0.2839], ["O", 0.3217, 0.8455, 0.7436], ["O", 0.5506, 0.9108, 0.148], ["O", 0.711, 0.3174, 0.669], ["Al", 0.2992, 0.329, 0.4089], ["Ga", 0.5933, 0.3915, 0.7368], ["O", 0.377, 0.5386, 0.4087], ["O", 0.9268, 0.1828, 0.685], ["Al", 0.8367, 0.3056, 0.0018], ["O", 0.5618, 0.2502, 0.2657], ["Ga", 0.6848, 0.3379, 0.2034], ["Ga", 0.7703, 0.1913, 0.7455], ["O", 0.4, 0.0908, 0.2427], ["O", 0.0816, 0.737, 0.6887], ["Ga", 0.6236, 0.6132, 0.1634], ["O", 0.1503, 0.0291, 0.2753], ["Ga", 0.5529, 0.0758, 0.2245], ["O", 0.262, 0.169, 0.0919], ["Al", 0.3865, 0.3905, 0.9401], ["O", 0.5565, 0.6468, 0.456], ["Al", 0.0258, 0.4163, 0.476], ["Al", 0.9634, 0.4863, 0.2039], ["O", 0.3664, 0.5425, 0.9241], ["O", 0.5007, 0.1623, 0.6989], ["O", 0.096, 0.9704, 0.7165], ["O", 0.5621, 0.1149, 0.0609], ["O", 0.7194, 0.7338, 0.2099], ["O", 0.6943, 0.3219, 0.0436], ["O", 0.7436, 0.9471, 0.0462], ["Al", 0.2651, 0.0423, 0.1821], ["Al", 0.2131, 0.5435, 0.966], ["O", 0.3081, 0.0641, 0.6498], ["O", 0.4844, 0.6714, 0.2199], ["O", 0.395, 0.7698, 0.9981], ["Al", 0.9767, 0.183, 0.8305], ["Ga", 0.2282, 0.7601, 0.6388], ["O", 0.2611, 0.1873, 0.4311], ["O", 0.0934, 0.5221, 0.5749], ["O", 0.2923, 0.9054, 0.1235], ["Ga", 0.1132, 0.6625, 0.2056], ["Ga", 0.1188, 0.1516, 0.3797], ["O", 0.6881, 0.8782, 0.4581], ["Al", 0.5807, 0.2451, 0.9714], ["Al", 0.9424, 0.2314, 0.1945], ["Al", 0.2453, 0.8115, 0.0097], ["O", 0.881, 0.8671, 0.2764], ["O", 0.1903, 0.674, 0.0575], ["O", 0.8041, 0.2565, 0.2771], ["O", 0.4325, 0.347, 0.4898], ["Ga", 0.555, 0.2652, 0.4339], ["O", 0.636, 0.4118, 0.4455], ["O", 0.8798, 0.1727, 0.0633], ["Al", 0.2249, 0.5564, 0.4766], ["Ga", 0.771, 0.964, 0.5593], ["O", 0.5314, 0.5118, 0.6454], ["Al", 0.0682, 0.5843, 0.7124], ["Ga", 0.7867, 0.4764, 0.4098], ["O", 0.5163, 0.9448, 0.6559], ["O", 0.816, 0.1033, 0.4837], ["O", 0.3015, 0.6452, 0.5771], ["Ga", 0.0184, 0.9041, 0.8491], ["O", 0.7247, 0.0423, 0.69], ["O", 0.916, 0.5823, 0.7218], ["O", 0.9477, 0.6382, 0.1992], ["O", 0.1055, 0.8192, 0.2558], ["O", 0.1776, 0.6512, 0.362], ["O", 0.1724, 0.8537, 0.5099], ["O", 0.5305, 0.1146, 0.4668], ["O", 0.3159, 0.3472, 0.255], ["Al", 0.5036, 0.4931, 0.4925], ["Al", 0.2287, 0.1988, 0.9452], ["Al", 0.4706, 0.6523, 0.9404], ["O", 0.1698, 0.8858, 0.9026], ["Ga", 0.4231, 0.8143, 0.1667], ["O", 0.6583, 0.1536, 0.8653], ["O", 0.7193, 0.7085, 0.6481], ["O", 0.9286, 0.0419, 0.8682], ["O", 0.0914, 0.2203, 0.9083], ["O", 0.9356, 0.455, 0.3479], ["O", 0.2947, 0.0789, 0.8717], ["O", 0.8642, 0.2908, 0.855], ["Al", 0.9504, 0.1555, 0.5412], ["Al", 0.8083, 0.1131, 0.3332], ["O", 0.8728, 0.4272, 0.5451], ["O", 0.1112, 0.4982, 0.1819], ["Al", 0.1864, 0.3677, 0.1716], ["Ga", 0.7322, 0.8926, 0.2014], ["Al", 0.4334, 0.672, 0.3641], ["Ga", 0.8828, 0.0205, 0.0179], ["Ga", 0.3973, 0.2422, 0.1758], ["Ga", 0.8205, 0.4559, 0.6898], ["O", 0.086, 0.2659, 0.2285], ["O", 0.4609, 0.3118, 0.0519]]}, "run_times": ["r²SCAN and HSE06 on the channel in our DFT code, 2 runs (3 to 12 atoms): 8 to 30 s each on 16 vCPUs (AMD EPYC, Intel Xeon).", "melt, quench and vibrations of the glass with PET-MAD, 6 runs (125 atoms): 2,132 to 4,314 s each on 4 vCPUs (AMD EPYC).", "r²SCAN relaxation of the glass in our DFT code, 6 runs (125 atoms): 94 to 353 s each on 16 vCPUs (AMD EPYC, Intel Xeon).", "levels of the glass in our DFT code, once with HSE06 and twice with dielectric-dependent PBE0, 6 runs (125 atoms): 272 to 484 s each on 16 vCPUs (AMD EPYC, Intel Xeon).", "melt and quench of the film with PET-MAD, 16 runs (147 atoms): 997 to 3,388 s each on 4 vCPUs (AMD EPYC, Intel Xeon).", "relaxation of the sheet on the film with PET-MAD and D3, 16 runs (183 atoms): 475 to 765 s each on 4 vCPUs (AMD EPYC).", "r²SCAN+rVV10 relaxation of the stack in our DFT code, 16 runs (183 atoms): 52 to 253 s each on 16 vCPUs (AMD EPYC, Intel Xeon)."]}